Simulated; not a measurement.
{"formula": "HoNiSb", "space_group": "F-43m", "property": "relaxed structure and ground state", "method": {"name": "PBE", "program": "VASP 6.6.1", "in_general": "The crystal is relaxed with density functional theory in VASP, a plane-wave PAW code, using PBE, a GGA functional, with spin. DFT starts from a learned potential's guess (PET-MAD or PET-OMat) where that lies near the starting structure, and from the starting structure too where the guess goes far. A few collinear magnetic orders are tried wherever a moment survives, and the relaxation keeps the starting symmetry unless such an order lowers it. All this is at 0 K, for perfectly ordered crystals, without zero-point energy, spin–orbit coupling, a Hubbard U or long-range dispersion forces. VASP gives the energies, forces and stresses, and our own optimiser moves the atoms and the cell, with the stress corrected for the finite cutoff.", "caveats": ["Holding 4f in the core can leave false steps in formation energy against La and Lu, which keep it in the valence. We haven't measured them in PBE. A frozen 4f shell overstates the lanthanides' contraction. In our r²SCAN tests against measured cells, insulators' volumes were typically 2% too large with Pr or Nd and 1 to 2% too small with Dy to Tm, against 0.5% too large with Y, La or Lu.", "Our PAW files hold the 4f electrons of Ho in the core, as those of a trivalent ion, so its 4f moments and levels are left out unless a method treats that shell by name."]}, "notes": ["Ho is calculated as trivalent, with its 4f electrons held in the core, so their moment and levels are left out.", "Holding 4f in the core can leave false steps in formation energy against La and Lu, which keep it in the valence. We haven't measured them in PBE. A frozen 4f shell overstates the lanthanides' contraction. In our r²SCAN tests against measured cells, insulators' volumes were typically 2% too large with Pr or Nd and 1 to 2% too small with Dy to Tm, against 0.5% too large with Y, La or Lu."], "structure": {"cell": {"a": 6.336}, "sites": [["Ho", "4a", 0, 0, 0], ["Ni", "4c", 0.25, 0.25, 0.25], ["Sb", "4b", 0.5, 0.5, 0.5]], "relaxed_in": "PBE", "starting_structure": "a measured one from the Crystallography Open Database", "before_relaxation": {"space_group": "F-43m", "cell": {"a": 6.29}, "sites": [["Ho", "4a", 0, 0, 0], ["Ni", "4c", 0.25, 0.25, 0.25], ["Sb", "4b", 0.5, 0.5, 0.5]]}}, "values": {"volume_Å3_per_atom": 21.2, "density_g_per_cm3": 9.02, "formation_energy_eV_per_atom": -0.904, "band_gap_eV": 0.29, "least_direct_gap_eV": 1.16, "magnetic_order_without_4f_moments": "none"}, "measured": ["Measured at an unlisted temperature: a = 6.290 Å (Proc. Rare Earth Res. Conf., 11th 2, 642, 1974; COD 1537832). The relaxed volume is 2.2% larger."], "notes_on_the_results": {"notes": ["Relaxed HoNiSb: space group F-43m, 3 atoms in the primitive cell, 21.20 Å³ per atom, 9.02 g/cm³", "Neighbours: Ho has 4 Ni at 2.74 Å and 6 Sb at 3.17 Å. Ni has 4 Sb at 2.74 Å and 4 Ho at 2.74 Å. Sb has 4 Ni at 2.74 Å and 6 Ho at 3.17 Å.", "Formation energy: −0.904 eV per atom, from hcp Ho (space group P6_3/mmc), ferromagnetic fcc Ni (space group Fm-3m) and rhombohedral Sb (space group R-3m).", "Magnetism: no moments survive from a start with parallel spins. Ho's 4f moment is left out, since its 4f electrons are held in the core.", "Band gap (PBE): 0.29 eV, indirect, from Γ to X. The least direct gap is 1.16 eV, at a point near k = (0.17, 0.06, 0). Here k is in the reciprocal axes of the conventional cell."]}, "run_times": {"this_calculation": ["The learned potential PET-OMat, first guess at the structure, which DFT may not use (3 atoms): 7 s on 4 vCPUs (Intel Xeon).", "VASP, PBE single point, 3 runs (3 atoms): from 10 s (7×7×7 k-mesh) to 16 s (8×8×8 k-mesh) on 16 vCPUs (Intel Xeon), summing to 41 s.", "The learned potential PET-OMat, finite-difference Hessian to precondition DFT's relaxation (3 atoms): 10 s on 4 vCPUs (AMD EPYC).", "VASP, PBE relaxation (3 atoms, 6×6×6 k-mesh, 2 steps): 25 s on 16 vCPUs (Intel Xeon).", "VASP, PBE single point with band energies (3 atoms, 7×7×7 k-mesh, bands at 99 k-points): 35 s on 16 vCPUs (AMD EPYC).", "Together these used 28 vCPU-minutes."]}}